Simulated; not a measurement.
{"formula": "MgCdGe2P4", "space_group": "I-4", "property": "piezoelectric response", "method": {"name": "r²SCAN, from the Berry phases and stresses of strained cells, the Born charges and the vibrations at Γ, at 0 K", "program": "dft", "known_error": "In our tests of r²SCAN on three crystals like wurtzite, d₃₃ was 2 to 20% from the measured one, and a soft crystal's coefficients, or those whose electrons' and atoms' parts largely cancel, can be much further off."}, "notes": ["The coefficients are the independent ones of one domain, in Voigt's notation, with x along a and y in the plane of a and b. e is for a held strain, and d for a free crystal.", "The remaining notes are on the crystal's structure and ground state.", "The gap in r²SCAN is typically 20 to 30% too narrow, by our tests."], "caution": "Some of these results are doubtful; see the notes after them.", "values": {"largest_longitudinal_e_C_per_m2": 0.12, "largest_longitudinal_d_pC_per_N": 1.3, "largest_shear_d_pC_per_N": 2.5, "size_of_hydrostatic_d_pC_per_N": 0.0, "largest_longitudinal_g_mV_m_per_N": 12.4, "largest_thickness_coupling_k2_percent": 0.1, "largest_shear_thickness_coupling_k2_percent": 0.3, "largest_clamped_film_e31f_C_per_m2": 0.12, "largest_harvesting_figure_GPa": 0.1, "e_C_per_m2": {"e14": 0.11, "e15": 0.04, "e31": 0.06, "e36": 0.07}, "d_pC_per_N": {"d14": 2.1, "d15": 0.7, "d31": 1.0, "d36": 1.4}, "elastic_constants_GPa": {"C11": 112, "C12": 53.2, "C13": 58.3, "C33": 94.1, "C44": 50.8, "C66": 46.2, "C16": -0.9}}, "structure": {"cell": {"a": 5.759, "c": 10.725}, "sites": [["Mg", "2a", 0, 0, 0], ["Cd", "2c", 0, 0.5, 0.25], ["Ge", "2b", 0, 0, 0.5], ["Ge", "2d", 0, 0.5, 0.75], ["P", "8g", 0.218, 0.253, 0.6233]], "relaxed_in": "r²SCAN", "starting_structure": "a calculated one from the Open Quantum Materials Database"}, "ground_state": {"method": "r²SCAN", "program": "dft", "energy_above_hull_meV_per_atom": 0, "magnetic_order": "none"}, "notes_on_the_results": {"notes": ["The longitudinal e is largest in size along (x, y, z) = (0.69, 0.44, 0.58), at +0.12 C/m². Of that, −0.59 comes from the electrons with the atoms held, and +0.71 from the atoms' shifts.", "A plate's most nearly longitudinal thickness vibration has a coupling k² of up to 0.1%, with the plate's normal along (x, y, z) = (0.71, 0.42, 0.57). Along it, the static permittivity with the cell held is 11.8, and the stiffness against stretching is 137 GPa. A shear thickness vibration's k² is up to 0.3%, with the normal along (x, y, z) = (0.81, 0.58, 0.00).", "In a film that its substrate holds in the plane, the transverse coefficient e₃₁,f, which is the charge on its faces for a stretch in the plane, is up to 0.12 C/m² in size, with the film's normal along (x, y, z) = (0.97, 0.00, 0.25). The harvesting figure e₃₁,f²/ε is up to 0.1 GPa, with the normal along (x, y, z) = (0.04, 0.98, 0.21), where the film's relative permittivity is 11.7.", "In size, the largest longitudinal d is 1.3 pC/N, along (x, y, z) = (0.71, 0.40, 0.58). The largest voltage coefficient g of a plate with electrodes on its faces, which is d over the free crystal's permittivity, both along its normal, is 12.4 mV m/N, along (x, y, z) = (0.71, 0.40, 0.58). The largest shear coefficient of any cut is 2.5 pC/N in size, with the field along c, and the shear in the plane normal to the field. The crystal isn't polar, so an equal pressure on all sides gives no polarisation.", "The electrons' and the atoms' parts largely cancel, so e and the figures that follow from it are rough."]}, "run_times": {"this_property": ["r²SCAN DFPT Γ-point phonons, permittivity and Born charges with their ground state (8 atoms, 5×5×5 k-mesh, 6×6×6 k-mesh for the field's response in a reduced basis): 2.8 min on 16 vCPUs (AMD EPYC).", "r²SCAN single point with Berry-phase polarisation, 5 runs (8 atoms, 6×6×6 k-mesh): 37 to 81 s each on 4 vCPUs (AMD EPYC), summing to 4.5 min.", "Together these used 63 vCPU-minutes."]}}